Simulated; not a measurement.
{"formula": "ZrAgZn14", "space_group": "Amm2", "property": "orbital make-up of the electronic states", "method": {"name": "r²SCAN, with Löwdin's projections of the states", "program": "our DFT code", "known_error": "In our tests on 61 crystals, our DFT code and VASP agreed within 0.05 eV on a centre and 1 point on a share nine times in ten, but another choice of orbitals often changes a share by 10 to 60% of itself, and typically moves a centre by 0.1 eV, or by 0.3 for an early metal's d and 0.7 for a metal's p."}, "notes": ["Our DFT code projects the states on free atoms' orbitals, made orthogonal by Löwdin's method, and our own script averages over energy, so counts and shares are approximate.", "A shell's centre is the mean energy of the middle 80% of its filled states, over all its element's atoms, and its marks are the means around their 10% and 90% points. Its count includes its share of the bonds, so a formally empty shell has one too.", "In our tests against measurement (in arXiv:1505.05245 and arXiv:2007.11150), r²SCAN put the d states of Zn and Cd 1.6 to 3.2 eV too high.", "Energies are from the Fermi level, and states are counted down to −12 eV, or −17 for Zr 4d and Zn 3d. A shell may have gaps between its marks, so its centre is a mean and needn't be a level. Weight in a distant band can pull a mark far out, and the centre too.", "Densities of states are of both spins, and are converged to about 5%, except beside narrow peaks and in dips. Those at the Fermi level are averaged over about 0.1 eV, so beside a steep edge they take in its tail."], "caution": "Some of these results are doubtful; see the notes after them.", "structure": {"cell": {"a": 8.429, "b": 6.307, "c": 9.2}, "sites": [["Zr", "2a", 0, 0, 0], ["Ag", "2a", 0, 0, 0.4377], ["Zn", "2b", 0.5, 0, 0.4115], ["Zn", "2b", 0.5, 0, 0.9825], ["Zn", "4c", 0.2457, 0, 0.2411], ["Zn", "4c", 0.2581, 0, 0.8038], ["Zn", "4d", 0, 0.2041, 0.7208], ["Zn", "4e", 0.5, 0.2104, 0.6998], ["Zn", "8f", 0.2592, 0.2139, 0.5242]], "relaxed_in": "r²SCAN", "starting_structure": "a calculated one from the Alexandria database"}, "values": {"filled_shells": {"Zr 4d": {"electrons_per_atom": 4.2, "centre_eV": -1.76, "lower_mark_eV": -6.1, "upper_mark_eV": -0.3}, "Ag 4d": {"electrons_per_atom": 9.8, "centre_eV": -5.4, "lower_mark_eV": -6.7, "upper_mark_eV": -4.3}, "Zn 3d": {"electrons_per_atom": 10.0, "centre_eV": -7.74, "lower_mark_eV": -8.4, "upper_mark_eV": -7.2}}, "states_at_the_fermi_level_per_eV_per_atom": 0.23, "mean_states_per_eV_per_atom_in_ranges_from_the_fermi_level": {"−1.5 to 0 eV": 0.35, "−0.3 to 0 eV": 0.24, "0 to 0.3 eV": 0.28, "0 to 1.5 eV": 0.26}, "shares_at_the_fermi_level_percent": {"Zr 4d": 25, "Zn 3d": 2, "Ag 4d": 1, "the rest": 71}, "states_at_the_fermi_level_per_eV_per_atom_of_its_element": {"Zr 4d": 0.94, "Ag 4d": 0.038, "Zn 3d": 0.007}}, "ground_state": {"method": "r²SCAN", "program": "our DFT code", "energy_above_hull_meV_per_atom": 93, "magnetic_order": "none"}, "notes_on_the_results": {"notes": ["Within 1.5 eV of the Fermi level the density of states, per eV and atom and averaged over about 0.1 eV, is highest (0.40) at −1.35 eV. Within 1.5 eV of the Fermi level it is lowest (0.21) at +0.95 eV.", "The rest of the states lies in shells that aren't named, such as most elements' outer s, or in no orbital, as between the atoms. At the Fermi level it is so large that the named shells are a poor description. Most metals' empty p shells aren't projected on, so their neighbours' counts and shares take in part of that weight."]}, "run_times": {"this_property": ["Our DFT code, r²SCAN single point with density of states (16 atoms, 245 k-points, 1,352-point k-mesh for the density of states): 68 s on 16 vCPUs (AMD EPYC)."]}}